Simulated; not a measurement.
{"material": "amorphous Y₀.₆Zr₀.₄O₁.₇ on GaN", "family": "amorphous insulators on GaN and silicon carbide", "design": {"channel": "GaN", "host": "Y", "guest": "Zr", "share": 0.4, "nitrogen": 0}, "what": "one periodic stack of amorphous Y₀.₆Zr₀.₄O₁.₇ and GaN(0001), with two interfaces", "formula": "Ga120Y24Zr16H18N120O77", "method": "Quenched from the melt with the learned potential PET-MAD, and partly relaxed in r²SCAN with the channel's inner planes held. The barriers use this stack's line-up, HSE06 edges for the channel, and dielectric-dependent PBE0 edges for the vibrating glass. The channel is two mirrored halves, whose backs are capped with hydrogen and face each other across a gap.", "check_against_measurements": {"summary": "Barriers for holes were compared with 18 photoemission values from three groups, mostly of simple oxides on GaN. A change of insulator within one group's values was 0.63 eV off, against 1.03 eV for predicting no change, but among the metal oxides alone it was hardly better than predicting no change. Barriers for electrons failed the same check (1.6 eV off, no better than no change), and oxynitrides, the interface's own dipole and the other properties are unchecked.", "properties": {"barrier for holes": {"bar": "missed, with an error in a change of 0.63 eV, where 0.5 was allowed and predicting no change gives 1.03", "least_change_taken_as_resolved": "0.65 eV"}}, "failed": {"barrier for electrons": "an error in a change of 1.63 eV, against a bar of 0.50 and 1.60 for predicting no change"}}, "known_limit": "Against 12 measured cases on GaN and SiC, ten of this method's conduction edges were within about 0.8 eV, as often high as low. MgO's was about 3 eV too low, and that of an oxide of Al and Ti 1.5 eV too high. So a change in the barrier for electrons between insulators was no better than predicting none.", "caveats": ["By our own rule, a cell is partly crystallised if its cations' strongest Bragg peak is over half a perfect crystal's. Glassy ones have 0.15 to 0.4 of it, and some lie between.", "The hybrid's gaps of these glasses can miss those of real films by about 2 eV either way. Silica's is 9.9 eV against a measured 8.9 (Afanas'ev and Stesmans, 2000), and MgO's barriers on GaN are 2.3 eV for holes and 0.1 for electrons, against a measured 1.2 and 2.8 (Supardan and colleagues, 2019)."], "quench_ps": 13.8, "partly_crystallised": false, "strongest_bragg_peak_of_the_cations": 0.312, "barriers_ev": {"electrons": 1.848, "holes": 0.83}, "r2scan_gap_at_one_k_point_ev": 2.347, "largest_force_left_ev_angstrom": 0.076, "structure_from_learned_potential": {"lattice_angstrom": [[9.567, 5.524, 0.0], [-9.567, 5.524, 0.0], [0.0, 0.0, 46.027]], "sites_fractional": [["Ga", 0.005, 0.5019, 0.6108], ["Ga", 0.1684, 0.834, 0.6095], ["Ga", 0.0026, 0.0032, 0.6097], ["Ga", 0.1705, 0.3405, 0.6113], ["Ga", 0.3393, 0.6689, 0.6119], ["Ga", 0.3336, 0.1704, 0.6082], ["Ga", 0.5038, 0.5009, 0.6119], ["Ga", 0.6736, 0.8406, 0.6104], ["Ga", 0.5018, 0.0034, 0.6007], ["Ga", 0.6733, 0.3384, 0.6069], ["Ga", 0.8369, 0.6678, 0.6084], ["Ga", 0.8405, 0.1714, 0.6103], ["N", 0.1726, 0.6685, 0.5968], ["N", 0.3339, 0.0029, 0.5949], ["N", 0.1679, 0.1719, 0.5958], ["N", 0.3396, 0.5037, 0.5966], ["N", 0.503, 0.8356, 0.5959], ["N", 0.5032, 0.3363, 0.5954], ["N", 0.6686, 0.6698, 0.5968], ["N", 0.8369, 0.0034, 0.5954], ["N", 0.6702, 0.1696, 0.5946], ["N", 0.8411, 0.5036, 0.5947], ["N", 0.0037, 0.8362, 0.5956], ["N", 0.0048, 0.3381, 0.5958], ["Ga", 0.1674, 0.6663, 0.5539], ["Ga", 0.3312, 0.0002, 0.5519], ["Ga", 0.1659, 0.1678, 0.5534], ["Ga", 0.3341, 0.4999, 0.5541], ["Ga", 0.5, 0.8307, 0.5526], ["Ga", 0.5001, 0.3345, 0.5531], ["Ga", 0.6663, 0.6665, 0.5538], ["Ga", 0.834, 0.0004, 0.5534], ["Ga", 0.6694, 0.1688, 0.5519], ["Ga", 0.8357, 0.5012, 0.5527], ["Ga", 0.0003, 0.834, 0.5532], ["Ga", 0.0012, 0.3343, 0.5536], ["N", 0.0, 0.5, 0.5393], ["N", 0.1667, 0.8333, 0.5393], ["N", 0.0, 0.0, 0.5393], ["N", 0.1667, 0.3333, 0.5393], ["N", 0.3333, 0.6667, 0.5393], ["N", 0.3333, 0.1667, 0.5393], ["N", 0.5, 0.5, 0.5393], ["N", 0.6667, 0.8333, 0.5393], ["N", 0.5, 0.0, 0.5393], ["N", 0.6667, 0.3333, 0.5393], ["N", 0.8333, 0.6667, 0.5393], ["N", 0.8333, 0.1667, 0.5393], ["Ga", 0.0, 0.5, 0.4967], ["Ga", 0.1667, 0.8333, 0.4967], ["Ga", 0.0, 0.0, 0.4967], ["Ga", 0.1667, 0.3333, 0.4967], ["Ga", 0.3333, 0.6667, 0.4967], ["Ga", 0.3333, 0.1667, 0.4967], ["Ga", 0.5, 0.5, 0.4967], ["Ga", 0.6667, 0.8333, 0.4967], ["Ga", 0.5, 0.0, 0.4967], ["Ga", 0.6667, 0.3333, 0.4967], ["Ga", 0.8333, 0.6667, 0.4967], ["Ga", 0.8333, 0.1667, 0.4967], ["N", 0.1667, 0.6667, 0.4828], ["N", 0.3333, 1.0, 0.4828], ["N", 0.1667, 0.1667, 0.4828], ["N", 0.3333, 0.5, 0.4828], ["N", 0.5, 0.8333, 0.4828], ["N", 0.5, 0.3333, 0.4828], ["N", 0.6667, 0.6667, 0.4828], ["N", 0.8333, 1.0, 0.4828], ["N", 0.6667, 0.1667, 0.4828], ["N", 0.8333, 0.5, 0.4828], ["N", 0.0, 0.8333, 0.4828], ["N", 1.0, 0.3333, 0.4828], ["Ga", 0.1667, 0.6667, 0.4403], ["Ga", 0.3333, 1.0, 0.4403], ["Ga", 0.1667, 0.1667, 0.4403], ["Ga", 0.3333, 0.5, 0.4403], ["Ga", 0.5, 0.8333, 0.4403], ["Ga", 0.5, 0.3333, 0.4403], ["Ga", 0.6667, 0.6667, 0.4403], ["Ga", 0.8333, 1.0, 0.4403], ["Ga", 0.6667, 0.1667, 0.4403], ["Ga", 0.8333, 0.5, 0.4403], ["Ga", 0.0, 0.8333, 0.4403], ["Ga", 1.0, 0.3333, 0.4403], ["N", 0.0, 0.5, 0.4264], ["N", 0.1667, 0.8333, 0.4264], ["N", 0.0, 0.0, 0.4264], ["N", 0.1667, 0.3333, 0.4264], ["N", 0.3333, 0.6667, 0.4264], ["N", 0.3333, 0.1667, 0.4264], ["N", 0.5, 0.5, 0.4264], ["N", 0.6667, 0.8333, 0.4264], ["N", 0.5, 0.0, 0.4264], ["N", 0.6667, 0.3333, 0.4264], ["N", 0.8333, 0.6667, 0.4264], ["N", 0.8333, 0.1667, 0.4264], ["Ga", 0.0, 0.5, 0.3839], ["Ga", 0.1667, 0.8333, 0.3839], ["Ga", 0.0, 0.0, 0.3839], ["Ga", 0.1667, 0.3333, 0.3839], ["Ga", 0.3333, 0.6667, 0.3839], ["Ga", 0.3333, 0.1667, 0.3839], ["Ga", 0.5, 0.5, 0.3839], ["Ga", 0.6667, 0.8333, 0.3839], ["Ga", 0.5, 0.0, 0.3839], ["Ga", 0.6667, 0.3333, 0.3839], ["Ga", 0.8333, 0.6667, 0.3839], ["Ga", 0.8333, 0.1667, 0.3839], ["N", 0.1667, 0.6667, 0.37], ["N", 0.3333, 1.0, 0.37], ["N", 0.1667, 0.1667, 0.37], ["N", 0.3333, 0.5, 0.37], ["N", 0.5, 0.8333, 0.37], ["N", 0.5, 0.3333, 0.37], ["N", 0.6667, 0.6667, 0.37], ["N", 0.8333, 1.0, 0.37], ["N", 0.6667, 0.1667, 0.37], ["N", 0.8333, 0.5, 0.37], ["N", 0.0, 0.8333, 0.37], ["N", 1.0, 0.3333, 0.37], ["H", 0.3333, 1.0, 0.3478], ["H", 0.1667, 0.1667, 0.3478], ["H", 0.3333, 0.5, 0.3478], ["H", 0.5, 0.8333, 0.3478], ["H", 0.6667, 0.6667, 0.3478], ["H", 0.6667, 0.1667, 0.3478], ["H", 0.8333, 0.5, 0.3478], ["H", 0.0, 0.8333, 0.3478], ["H", 1.0, 0.3333, 0.3478], ["Ga", 0.0081, 0.5043, 0.0], ["Ga", 0.1675, 0.8348, 0.9994], ["Ga", 0.0026, 0.9998, 0.9976], ["Ga", 0.169, 0.3338, 0.9984], ["Ga", 0.3356, 0.6646, 0.0012], ["Ga", 0.3345, 0.1706, 0.0007], ["Ga", 0.5045, 0.4968, 0.001], ["Ga", 0.6689, 0.8356, 0.9995], ["Ga", 0.4993, 1.0, 0.0092], ["Ga", 0.6677, 0.3334, 0.0002], ["Ga", 0.8338, 0.6647, 0.9978], ["Ga", 0.8335, 0.1658, 0.9982], ["N", 0.1727, 0.6722, 0.0145], ["N", 0.3329, 0.002, 0.0147], ["N", 0.166, 0.1663, 0.0135], ["N", 0.336, 0.4977, 0.0141], ["N", 0.5017, 0.8335, 0.0148], ["N", 0.5024, 0.331, 0.0151], ["N", 0.6688, 0.668, 0.0132], ["N", 0.8373, 0.0014, 0.0131], ["N", 0.6687, 0.1668, 0.0142], ["N", 0.8358, 0.4998, 0.0133], ["N", 0.9996, 0.8324, 0.0126], ["N", 0.0007, 0.3325, 0.0129], ["Ga", 0.1672, 0.6675, 0.0565], ["Ga", 0.3309, 0.0001, 0.0576], ["Ga", 0.1656, 0.1666, 0.0559], ["Ga", 0.3332, 0.4986, 0.0564], ["Ga", 0.5004, 0.8311, 0.0576], ["Ga", 0.5004, 0.3331, 0.0569], ["Ga", 0.6676, 0.6669, 0.0559], ["Ga", 0.8347, 0.0005, 0.0556], ["Ga", 0.6698, 0.1692, 0.0573], ["Ga", 0.8342, 0.5009, 0.0559], ["Ga", 0.9992, 0.8332, 0.0555], ["Ga", 0.0005, 0.3333, 0.0557], ["N", 0.0, 0.5, 0.0703], ["N", 0.1667, 0.8333, 0.0703], ["N", 0.0, 0.0, 0.0703], ["N", 0.1667, 0.3333, 0.0703], ["N", 0.3333, 0.6667, 0.0703], ["N", 0.3333, 0.1667, 0.0703], ["N", 0.5, 0.5, 0.0703], ["N", 0.6667, 0.8333, 0.0703], ["N", 0.5, 0.0, 0.0703], ["N", 0.6667, 0.3333, 0.0703], ["N", 0.8333, 0.6667, 0.0703], ["N", 0.8333, 0.1667, 0.0703], ["Ga", 0.0, 0.5, 0.1129], ["Ga", 0.1667, 0.8333, 0.1129], ["Ga", 0.0, 0.0, 0.1129], ["Ga", 0.1667, 0.3333, 0.1129], ["Ga", 0.3333, 0.6667, 0.1129], ["Ga", 0.3333, 0.1667, 0.1129], ["Ga", 0.5, 0.5, 0.1129], ["Ga", 0.6667, 0.8333, 0.1129], ["Ga", 0.5, 0.0, 0.1129], ["Ga", 0.6667, 0.3333, 0.1129], ["Ga", 0.8333, 0.6667, 0.1129], ["Ga", 0.8333, 0.1667, 0.1129], ["N", 0.1667, 0.6667, 0.1268], ["N", 0.3333, 1.0, 0.1268], ["N", 0.1667, 0.1667, 0.1268], ["N", 0.3333, 0.5, 0.1268], ["N", 0.5, 0.8333, 0.1268], ["N", 0.5, 0.3333, 0.1268], ["N", 0.6667, 0.6667, 0.1268], ["N", 0.8333, 1.0, 0.1268], ["N", 0.6667, 0.1667, 0.1268], ["N", 0.8333, 0.5, 0.1268], ["N", 0.0, 0.8333, 0.1268], ["N", 1.0, 0.3333, 0.1268], ["Ga", 0.1667, 0.6667, 0.1693], ["Ga", 0.3333, 1.0, 0.1693], ["Ga", 0.1667, 0.1667, 0.1693], ["Ga", 0.3333, 0.5, 0.1693], ["Ga", 0.5, 0.8333, 0.1693], ["Ga", 0.5, 0.3333, 0.1693], ["Ga", 0.6667, 0.6667, 0.1693], ["Ga", 0.8333, 1.0, 0.1693], ["Ga", 0.6667, 0.1667, 0.1693], ["Ga", 0.8333, 0.5, 0.1693], ["Ga", 0.0, 0.8333, 0.1693], ["Ga", 1.0, 0.3333, 0.1693], ["N", 0.0, 0.5, 0.1832], ["N", 0.1667, 0.8333, 0.1832], ["N", 0.0, 0.0, 0.1832], ["N", 0.1667, 0.3333, 0.1832], ["N", 0.3333, 0.6667, 0.1832], ["N", 0.3333, 0.1667, 0.1832], ["N", 0.5, 0.5, 0.1832], ["N", 0.6667, 0.8333, 0.1832], ["N", 0.5, 0.0, 0.1832], ["N", 0.6667, 0.3333, 0.1832], ["N", 0.8333, 0.6667, 0.1832], ["N", 0.8333, 0.1667, 0.1832], ["Ga", 0.0, 0.5, 0.2257], ["Ga", 0.1667, 0.8333, 0.2257], ["Ga", 0.0, 0.0, 0.2257], ["Ga", 0.1667, 0.3333, 0.2257], ["Ga", 0.3333, 0.6667, 0.2257], ["Ga", 0.3333, 0.1667, 0.2257], ["Ga", 0.5, 0.5, 0.2257], ["Ga", 0.6667, 0.8333, 0.2257], ["Ga", 0.5, 0.0, 0.2257], ["Ga", 0.6667, 0.3333, 0.2257], ["Ga", 0.8333, 0.6667, 0.2257], ["Ga", 0.8333, 0.1667, 0.2257], ["N", 0.1667, 0.6667, 0.2396], ["N", 0.3333, 1.0, 0.2396], ["N", 0.1667, 0.1667, 0.2396], ["N", 0.3333, 0.5, 0.2396], ["N", 0.5, 0.8333, 0.2396], ["N", 0.5, 0.3333, 0.2396], ["N", 0.6667, 0.6667, 0.2396], ["N", 0.8333, 1.0, 0.2396], ["N", 0.6667, 0.1667, 0.2396], ["N", 0.8333, 0.5, 0.2396], ["N", 0.0, 0.8333, 0.2396], ["N", 1.0, 0.3333, 0.2396], ["H", 0.3333, 1.0, 0.2618], ["H", 0.1667, 0.1667, 0.2618], ["H", 0.3333, 0.5, 0.2618], ["H", 0.5, 0.8333, 0.2618], ["H", 0.6667, 0.6667, 0.2618], ["H", 0.6667, 0.1667, 0.2618], ["H", 0.8333, 0.5, 0.2618], ["H", 0.0, 0.8333, 0.2618], ["H", 1.0, 0.3333, 0.2618], ["O", 0.936, 0.6639, 0.7035], ["Zr", 0.2835, 0.9204, 0.6849], ["O", 0.246, 0.4571, 0.8538], ["O", 0.4289, 0.8491, 0.9075], ["O", 0.0329, 0.6458, 0.793], ["O", 0.2535, 0.2441, 0.7665], ["O", 0.8001, 0.9813, 0.9098], ["O", 0.8467, 0.6574, 0.6483], ["O", 0.7533, 0.6584, 0.8028], ["O", 0.1921, 0.8664, 0.9598], ["O", 0.1541, 0.9804, 0.7023], ["O", 0.6829, 0.3662, 0.9014], ["O", 0.1477, 0.9708, 0.7853], ["Y", 0.3879, 0.9861, 0.8745], ["O", 0.6413, 0.0888, 0.8783], ["Zr", 0.0245, 0.728, 0.8751], ["O", 0.4276, 0.3768, 0.8219], ["O", 0.8259, 0.1778, 0.6485], ["Y", 0.4184, 0.7401, 0.7452], ["O", 0.6789, 0.3919, 0.7016], ["O", 0.0599, 0.3638, 0.7937], ["Zr", 0.5059, 0.3037, 0.9315], ["O", 0.9075, 0.234, 0.8442], ["O", 0.4851, 0.0839, 0.6804], ["Y", 0.6683, 0.0463, 0.676], ["Zr", 0.9569, 0.1476, 0.8094], ["Y", 0.1865, 0.5282, 0.6812], ["O", 0.2704, 0.7846, 0.7631], ["O", 0.1903, 0.8472, 0.6488], ["O", 0.4079, 0.1132, 0.9139], ["O", 0.173, 0.3552, 0.6514], ["Y", 0.2855, 0.441, 0.8046], ["Y", 0.423, 0.6814, 0.8771], ["O", 0.3736, 0.2838, 0.7027], ["Y", 0.0865, 0.0346, 0.7452], ["O", 0.0098, 0.51, 0.652], ["O", 0.2343, 0.6994, 0.8597], ["Zr", 0.3502, 0.3919, 0.7359], ["O", 0.4076, 0.6791, 0.8018], ["Y", 0.1621, 0.1816, 0.6752], ["O", 0.8141, 0.1567, 0.9583], ["Zr", 0.6021, 0.0929, 0.7977], ["O", 0.1289, 0.2729, 0.7165], ["Y", 0.6138, 0.4296, 0.7988], ["O", 0.9428, 0.1079, 0.7638], ["O", 0.2498, 0.7463, 0.705], ["Zr", 0.9687, 0.8073, 0.8021], ["Y", 0.8569, 0.4903, 0.9358], ["O", 0.1278, 0.1269, 0.9041], ["Zr", 0.7508, 0.9831, 0.7387], ["O", 0.3352, 0.1284, 0.8543], ["Y", 0.2703, 0.2655, 0.8689], ["O", 0.3626, 0.667, 0.6517], ["O", 0.2403, 0.5341, 0.9083], ["Y", 0.6321, 0.9887, 0.9316], ["O", 0.1788, 0.8781, 0.9005], ["O", 0.8945, 0.9658, 0.7142], ["O", 0.0211, 0.0104, 0.9569], ["O", 0.035, 0.5371, 0.9612], ["Y", 0.2561, 0.7672, 0.8104], ["O", 0.7185, 0.0149, 0.8148], ["O", 0.8064, 0.2443, 0.7753], ["O", 0.5246, 0.4882, 0.7595], ["Zr", 0.5416, 0.6827, 0.6775], ["Y", 0.9953, 0.1832, 0.9319], ["O", 0.2469, 0.4883, 0.7553], ["Y", 0.9042, 0.4275, 0.8054], ["O", 0.3334, 0.1773, 0.6483], ["O", 0.66, 0.79, 0.7585], ["O", 0.398, 0.3739, 0.9082], ["O", 0.5137, 0.4907, 0.6527], ["Y", 0.7537, 0.7649, 0.9277], ["O", 0.5824, 0.8581, 0.7065], ["Zr", 0.0933, 0.4764, 0.8752], ["O", 0.503, 0.4681, 0.9612], ["Y", 0.3152, 0.14, 0.8074], ["O", 0.0904, 0.8233, 0.8365], ["O", 0.0361, 0.5953, 0.9046], ["O", 0.6621, 0.8504, 0.9603], ["O", 0.6848, 0.3555, 0.6467], ["Zr", 0.8508, 0.512, 0.6738], ["Y", 0.6848, 0.2749, 0.7404], ["Zr", 0.3696, 0.5084, 0.9379], ["O", 0.5756, 0.9841, 0.761], ["O", 0.7834, 0.4759, 0.7634], ["Y", 0.2201, 0.7137, 0.933], ["O", 0.6916, 0.2995, 0.8277], ["Y", 0.7374, 0.6403, 0.7423], ["O", 0.9502, 0.7957, 0.7556], ["Zr", 0.0363, 0.3287, 0.7477], ["O", 0.3844, 0.5668, 0.7067], ["O", 0.6164, 0.7931, 0.8545], ["Zr", 0.5108, 0.3074, 0.6714], ["Zr", 0.7634, 0.2964, 0.8703], ["O", 0.7718, 0.1547, 0.7163], ["O", 0.9389, 0.5006, 0.8533], ["O", 0.4215, 0.9834, 0.8209], ["Y", 0.6442, 0.7833, 0.8076], ["O", 0.5354, 0.6565, 0.9139], ["O", 0.3382, 0.1734, 0.9607], ["Zr", 0.1947, 0.0234, 0.9321], ["O", 0.0081, 0.0052, 0.6494], ["O", 0.8964, 0.937, 0.8195], ["Y", 0.9137, 0.8342, 0.6811], ["O", 0.1451, 0.1994, 0.8244], ["O", 0.1791, 0.3416, 0.9581], ["Y", 0.065, 0.6747, 0.7431], ["O", 0.9301, 0.3149, 0.8988], ["O", 0.5238, 0.2138, 0.7778], ["O", 0.6662, 0.8512, 0.6505], ["O", 0.6958, 0.6774, 0.6976], ["O", 0.3504, 0.6601, 0.9616], ["O", 0.8661, 0.7278, 0.8924], ["Y", 0.775, 0.9991, 0.8634], ["O", 0.6635, 0.3269, 0.9601], ["O", 0.0111, 0.4615, 0.7228], ["O", 0.8247, 0.6524, 0.9575]]}, "structure_after_r2scan": {"lattice_angstrom": [[9.567, 5.524, 0.0], [-9.567, 5.524, 0.0], [0.0, 0.0, 46.027]], "sites_fractional": [["Ga", 0.0007, 0.4994, 0.611], ["Ga", 0.166, 0.8317, 0.6099], ["Ga", 0.999, 0.9994, 0.6099], ["Ga", 0.1671, 0.3377, 0.6116], ["Ga", 0.3348, 0.6656, 0.6119], ["Ga", 0.3304, 0.1676, 0.6086], ["Ga", 0.5002, 0.4987, 0.6118], ["Ga", 0.6705, 0.8376, 0.6109], ["Ga", 0.4995, 0.0014, 0.6011], ["Ga", 0.6695, 0.3356, 0.6078], ["Ga", 0.8337, 0.6646, 0.6091], ["Ga", 0.8371, 0.1683, 0.6105], ["N", 0.1689, 0.666, 0.5967], ["N", 0.3314, 0.0007, 0.595], ["N", 0.1647, 0.1692, 0.5959], ["N", 0.336, 0.5011, 0.5966], ["N", 0.5001, 0.8331, 0.5961], ["N", 0.5002, 0.334, 0.5956], ["N", 0.6661, 0.6674, 0.5968], ["N", 0.8337, 0.0004, 0.5955], ["N", 0.6678, 0.1681, 0.5947], ["N", 0.837, 0.5005, 0.595], ["N", 0.0008, 0.8328, 0.5958], ["N", 0.0015, 0.3356, 0.596], ["Ga", 0.1668, 0.6658, 0.5541], ["Ga", 0.3309, 0.0001, 0.5522], ["Ga", 0.1655, 0.1676, 0.5537], ["Ga", 0.3335, 0.4994, 0.5542], ["Ga", 0.4999, 0.8305, 0.5528], ["Ga", 0.4999, 0.3343, 0.5533], ["Ga", 0.6662, 0.6663, 0.5541], ["Ga", 0.8335, 0.0, 0.5536], ["Ga", 0.6692, 0.1688, 0.5522], ["Ga", 0.835, 0.5008, 0.553], ["Ga", 0.9998, 0.8334, 0.5535], ["Ga", 0.0009, 0.3341, 0.5538], ["N", 0.0, 0.5, 0.5393], ["N", 0.1667, 0.8333, 0.5393], ["N", 0.0, 0.0, 0.5393], ["N", 0.1667, 0.3333, 0.5393], ["N", 0.3333, 0.6667, 0.5393], ["N", 0.3333, 0.1667, 0.5393], ["N", 0.5, 0.5, 0.5393], ["N", 0.6667, 0.8333, 0.5393], ["N", 0.5, 0.0, 0.5393], ["N", 0.6667, 0.3333, 0.5393], ["N", 0.8333, 0.6667, 0.5393], ["N", 0.8333, 0.1667, 0.5393], ["Ga", 0.0, 0.5, 0.4967], ["Ga", 0.1667, 0.8333, 0.4967], ["Ga", 0.0, 0.0, 0.4967], ["Ga", 0.1667, 0.3333, 0.4967], ["Ga", 0.3333, 0.6667, 0.4967], ["Ga", 0.3333, 0.1667, 0.4967], ["Ga", 0.5, 0.5, 0.4967], ["Ga", 0.6667, 0.8333, 0.4967], ["Ga", 0.5, 0.0, 0.4967], ["Ga", 0.6667, 0.3333, 0.4967], ["Ga", 0.8333, 0.6667, 0.4967], ["Ga", 0.8333, 0.1667, 0.4967], ["N", 0.1667, 0.6667, 0.4828], ["N", 0.3333, 1.0, 0.4828], ["N", 0.1667, 0.1667, 0.4828], ["N", 0.3333, 0.5, 0.4828], ["N", 0.5, 0.8333, 0.4828], ["N", 0.5, 0.3333, 0.4828], ["N", 0.6667, 0.6667, 0.4828], ["N", 0.8333, 1.0, 0.4828], ["N", 0.6667, 0.1667, 0.4828], ["N", 0.8333, 0.5, 0.4828], ["N", 0.0, 0.8333, 0.4828], ["N", 1.0, 0.3333, 0.4828], ["Ga", 0.1667, 0.6667, 0.4403], ["Ga", 0.3333, 1.0, 0.4403], ["Ga", 0.1667, 0.1667, 0.4403], ["Ga", 0.3333, 0.5, 0.4403], ["Ga", 0.5, 0.8333, 0.4403], ["Ga", 0.5, 0.3333, 0.4403], ["Ga", 0.6667, 0.6667, 0.4403], ["Ga", 0.8333, 1.0, 0.4403], ["Ga", 0.6667, 0.1667, 0.4403], ["Ga", 0.8333, 0.5, 0.4403], ["Ga", 0.0, 0.8333, 0.4403], ["Ga", 1.0, 0.3333, 0.4403], ["N", 0.0, 0.5, 0.4264], ["N", 0.1667, 0.8333, 0.4264], ["N", 0.0, 0.0, 0.4264], ["N", 0.1667, 0.3333, 0.4264], ["N", 0.3333, 0.6667, 0.4264], ["N", 0.3333, 0.1667, 0.4264], ["N", 0.5, 0.5, 0.4264], ["N", 0.6667, 0.8333, 0.4264], ["N", 0.5, 0.0, 0.4264], ["N", 0.6667, 0.3333, 0.4264], ["N", 0.8333, 0.6667, 0.4264], ["N", 0.8333, 0.1667, 0.4264], ["Ga", 0.0, 0.5, 0.3839], ["Ga", 0.1667, 0.8333, 0.3839], ["Ga", 0.0, 0.0, 0.3839], ["Ga", 0.1667, 0.3333, 0.3839], ["Ga", 0.3333, 0.6667, 0.3839], ["Ga", 0.3333, 0.1667, 0.3839], ["Ga", 0.5, 0.5, 0.3839], ["Ga", 0.6667, 0.8333, 0.3839], ["Ga", 0.5, 0.0, 0.3839], ["Ga", 0.6667, 0.3333, 0.3839], ["Ga", 0.8333, 0.6667, 0.3839], ["Ga", 0.8333, 0.1667, 0.3839], ["N", 0.1667, 0.6667, 0.37], ["N", 0.3333, 1.0, 0.37], ["N", 0.1667, 0.1667, 0.37], ["N", 0.3333, 0.5, 0.37], ["N", 0.5, 0.8333, 0.37], ["N", 0.5, 0.3333, 0.37], ["N", 0.6667, 0.6667, 0.37], ["N", 0.8333, 1.0, 0.37], ["N", 0.6667, 0.1667, 0.37], ["N", 0.8333, 0.5, 0.37], ["N", 0.0, 0.8333, 0.37], ["N", 1.0, 0.3333, 0.37], ["H", 0.3333, 1.0, 0.3478], ["H", 0.1667, 0.1667, 0.3478], ["H", 0.3333, 0.5, 0.3478], ["H", 0.5, 0.8333, 0.3478], ["H", 0.6667, 0.6667, 0.3478], ["H", 0.6667, 0.1667, 0.3478], ["H", 0.8333, 0.5, 0.3478], ["H", 0.0, 0.8333, 0.3478], ["H", 1.0, 0.3333, 0.3478], ["Ga", 0.0022, 0.503, 0.9993], ["Ga", 0.1653, 0.8332, 0.9994], ["Ga", 0.0003, 0.9986, 0.9977], ["Ga", 0.1649, 0.3316, 0.9982], ["Ga", 0.3324, 0.6623, 0.0008], ["Ga", 0.3319, 0.1695, 0.0006], ["Ga", 0.5018, 0.496, 0.0004], ["Ga", 0.6657, 0.8345, 0.999], ["Ga", 0.4972, 0.9997, 0.009], ["Ga", 0.6653, 0.3339, 0.9997], ["Ga", 0.8308, 0.6656, 0.9988], ["Ga", 0.8297, 0.1637, 0.9975], ["N", 0.1693, 0.6695, 0.0142], ["N", 0.3307, 0.0013, 0.0147], ["N", 0.1639, 0.1655, 0.0136], ["N", 0.3331, 0.4957, 0.0139], ["N", 0.4985, 0.8322, 0.0146], ["N", 0.5, 0.3307, 0.0149], ["N", 0.6648, 0.6673, 0.0135], ["N", 0.8343, 0.0, 0.0129], ["N", 0.6668, 0.1672, 0.0139], ["N", 0.8324, 0.4996, 0.0136], ["N", 0.9985, 0.8322, 0.0131], ["N", 0.9972, 0.3317, 0.0124], ["Ga", 0.1667, 0.667, 0.0562], ["Ga", 0.3305, 0.0001, 0.0574], ["Ga", 0.1654, 0.1666, 0.0558], ["Ga", 0.3329, 0.4983, 0.0561], ["Ga", 0.5, 0.8308, 0.0573], ["Ga", 0.5001, 0.3332, 0.0566], ["Ga", 0.6667, 0.6667, 0.0558], ["Ga", 0.8343, 0.0004, 0.0554], ["Ga", 0.6697, 0.1695, 0.057], ["Ga", 0.8337, 0.5007, 0.0558], ["Ga", 0.9991, 0.8333, 0.0556], ["Ga", 0.0, 0.3333, 0.0552], ["N", 0.0, 0.5, 0.0703], ["N", 0.1667, 0.8333, 0.0703], ["N", 0.0, 0.0, 0.0703], ["N", 0.1667, 0.3333, 0.0703], ["N", 0.3333, 0.6667, 0.0703], ["N", 0.3333, 0.1667, 0.0703], ["N", 0.5, 0.5, 0.0703], ["N", 0.6667, 0.8333, 0.0703], ["N", 0.5, 0.0, 0.0703], ["N", 0.6667, 0.3333, 0.0703], ["N", 0.8333, 0.6667, 0.0703], ["N", 0.8333, 0.1667, 0.0703], ["Ga", 0.0, 0.5, 0.1129], ["Ga", 0.1667, 0.8333, 0.1129], ["Ga", 0.0, 0.0, 0.1129], ["Ga", 0.1667, 0.3333, 0.1129], ["Ga", 0.3333, 0.6667, 0.1129], ["Ga", 0.3333, 0.1667, 0.1129], ["Ga", 0.5, 0.5, 0.1129], ["Ga", 0.6667, 0.8333, 0.1129], ["Ga", 0.5, 0.0, 0.1129], ["Ga", 0.6667, 0.3333, 0.1129], ["Ga", 0.8333, 0.6667, 0.1129], ["Ga", 0.8333, 0.1667, 0.1129], ["N", 0.1667, 0.6667, 0.1268], ["N", 0.3333, 1.0, 0.1268], ["N", 0.1667, 0.1667, 0.1268], ["N", 0.3333, 0.5, 0.1268], ["N", 0.5, 0.8333, 0.1268], ["N", 0.5, 0.3333, 0.1268], ["N", 0.6667, 0.6667, 0.1268], ["N", 0.8333, 1.0, 0.1268], ["N", 0.6667, 0.1667, 0.1268], ["N", 0.8333, 0.5, 0.1268], ["N", 0.0, 0.8333, 0.1268], ["N", 1.0, 0.3333, 0.1268], ["Ga", 0.1667, 0.6667, 0.1693], ["Ga", 0.3333, 1.0, 0.1693], ["Ga", 0.1667, 0.1667, 0.1693], ["Ga", 0.3333, 0.5, 0.1693], ["Ga", 0.5, 0.8333, 0.1693], ["Ga", 0.5, 0.3333, 0.1693], ["Ga", 0.6667, 0.6667, 0.1693], ["Ga", 0.8333, 1.0, 0.1693], ["Ga", 0.6667, 0.1667, 0.1693], ["Ga", 0.8333, 0.5, 0.1693], ["Ga", 0.0, 0.8333, 0.1693], ["Ga", 1.0, 0.3333, 0.1693], ["N", 0.0, 0.5, 0.1832], ["N", 0.1667, 0.8333, 0.1832], ["N", 0.0, 0.0, 0.1832], ["N", 0.1667, 0.3333, 0.1832], ["N", 0.3333, 0.6667, 0.1832], ["N", 0.3333, 0.1667, 0.1832], ["N", 0.5, 0.5, 0.1832], ["N", 0.6667, 0.8333, 0.1832], ["N", 0.5, 0.0, 0.1832], ["N", 0.6667, 0.3333, 0.1832], ["N", 0.8333, 0.6667, 0.1832], ["N", 0.8333, 0.1667, 0.1832], ["Ga", 0.0, 0.5, 0.2257], ["Ga", 0.1667, 0.8333, 0.2257], ["Ga", 0.0, 0.0, 0.2257], ["Ga", 0.1667, 0.3333, 0.2257], ["Ga", 0.3333, 0.6667, 0.2257], ["Ga", 0.3333, 0.1667, 0.2257], ["Ga", 0.5, 0.5, 0.2257], ["Ga", 0.6667, 0.8333, 0.2257], ["Ga", 0.5, 0.0, 0.2257], ["Ga", 0.6667, 0.3333, 0.2257], ["Ga", 0.8333, 0.6667, 0.2257], ["Ga", 0.8333, 0.1667, 0.2257], ["N", 0.1667, 0.6667, 0.2396], ["N", 0.3333, 1.0, 0.2396], ["N", 0.1667, 0.1667, 0.2396], ["N", 0.3333, 0.5, 0.2396], ["N", 0.5, 0.8333, 0.2396], ["N", 0.5, 0.3333, 0.2396], ["N", 0.6667, 0.6667, 0.2396], ["N", 0.8333, 1.0, 0.2396], ["N", 0.6667, 0.1667, 0.2396], ["N", 0.8333, 0.5, 0.2396], ["N", 0.0, 0.8333, 0.2396], ["N", 1.0, 0.3333, 0.2396], ["H", 0.3333, 1.0, 0.2618], ["H", 0.1667, 0.1667, 0.2618], ["H", 0.3333, 0.5, 0.2618], ["H", 0.5, 0.8333, 0.2618], ["H", 0.6667, 0.6667, 0.2618], ["H", 0.6667, 0.1667, 0.2618], ["H", 0.8333, 0.5, 0.2618], ["H", 0.0, 0.8333, 0.2618], ["H", 1.0, 0.3333, 0.2618], ["O", 0.9219, 0.6583, 0.7034], ["Zr", 0.2713, 0.9141, 0.6861], ["O", 0.2292, 0.4479, 0.8528], ["O", 0.4145, 0.8371, 0.9076], ["O", 0.0079, 0.6304, 0.7926], ["O", 0.2304, 0.2308, 0.7669], ["O", 0.7876, 0.9666, 0.9086], ["O", 0.8372, 0.6483, 0.6487], ["O", 0.7276, 0.6427, 0.8025], ["O", 0.1892, 0.8607, 0.96], ["O", 0.137, 0.9709, 0.7025], ["O", 0.6709, 0.3509, 0.9013], ["O", 0.1211, 0.9559, 0.7856], ["Y", 0.3695, 0.9702, 0.8742], ["O", 0.6248, 0.0748, 0.8784], ["Zr", 0.0107, 0.7098, 0.8754], ["O", 0.4021, 0.3594, 0.8225], ["O", 0.816, 0.1672, 0.6486], ["Y", 0.3953, 0.7287, 0.7448], ["O", 0.6647, 0.3872, 0.7022], ["O", 0.0335, 0.3464, 0.7919], ["Zr", 0.4963, 0.2922, 0.931], ["O", 0.8789, 0.2163, 0.8418], ["O", 0.474, 0.0784, 0.6831], ["Y", 0.6584, 0.0422, 0.6767], ["Zr", 0.935, 0.132, 0.8085], ["Y", 0.1727, 0.5205, 0.6811], ["O", 0.248, 0.7726, 0.7634], ["O", 0.1901, 0.8449, 0.649], ["O", 0.3974, 0.0991, 0.9143], ["O", 0.1645, 0.3485, 0.6516], ["Y", 0.2606, 0.4235, 0.8034], ["Y", 0.4045, 0.6686, 0.8765], ["O", 0.3589, 0.2781, 0.7028], ["Y", 0.0634, 0.0208, 0.745], ["O", 0.9999, 0.5039, 0.6519], ["O", 0.2175, 0.6946, 0.8604], ["Zr", 0.3243, 0.3798, 0.736], ["O", 0.3815, 0.6622, 0.8016], ["Y", 0.1498, 0.1721, 0.6752], ["O", 0.803, 0.1444, 0.958], ["Zr", 0.5783, 0.0778, 0.7972], ["O", 0.1054, 0.2546, 0.7165], ["Y", 0.5886, 0.4141, 0.7992], ["O", 0.9184, 0.0919, 0.7634], ["O", 0.2339, 0.7367, 0.7056], ["Zr", 0.9429, 0.7916, 0.802], ["Y", 0.8424, 0.5041, 0.9342], ["O", 0.1193, 0.1178, 0.9044], ["Zr", 0.7283, 0.9689, 0.7391], ["O", 0.3121, 0.1104, 0.8544], ["Y", 0.2574, 0.2565, 0.868], ["O", 0.3516, 0.6608, 0.6516], ["O", 0.2269, 0.5195, 0.9078], ["Y", 0.6202, 0.9805, 0.9298], ["O", 0.1604, 0.864, 0.9009], ["O", 0.8711, 0.9525, 0.7142], ["O", 0.016, 0.0057, 0.9573], ["O", 0.0167, 0.5366, 0.9607], ["Y", 0.2317, 0.7509, 0.8103], ["O", 0.6931, 0.9967, 0.8132], ["O", 0.779, 0.229, 0.7744], ["O", 0.4962, 0.476, 0.7606], ["Zr", 0.5264, 0.6762, 0.6777], ["Y", 0.9838, 0.1715, 0.9311], ["O", 0.218, 0.4739, 0.7538], ["Y", 0.88, 0.4114, 0.8044], ["O", 0.3262, 0.1733, 0.6484], ["O", 0.6343, 0.7767, 0.7583], ["O", 0.3859, 0.3607, 0.9082], ["O", 0.5037, 0.4865, 0.6525], ["Y", 0.7353, 0.7536, 0.9276], ["O", 0.5643, 0.8499, 0.7059], ["Zr", 0.0762, 0.4601, 0.8752], ["O", 0.4958, 0.4651, 0.9607], ["Y", 0.2913, 0.1235, 0.8074], ["O", 0.0603, 0.8035, 0.8367], ["O", 0.025, 0.5768, 0.9044], ["O", 0.6483, 0.8425, 0.9599], ["O", 0.6743, 0.3469, 0.6476], ["Zr", 0.8414, 0.5033, 0.6749], ["Y", 0.653, 0.255, 0.7401], ["Zr", 0.3564, 0.4957, 0.9373], ["O", 0.5505, 0.9746, 0.7594], ["O", 0.7545, 0.457, 0.7635], ["Y", 0.2074, 0.7018, 0.9329], ["O", 0.6691, 0.2849, 0.8277], ["Y", 0.7119, 0.6231, 0.7427], ["O", 0.925, 0.7808, 0.7557], ["Zr", 0.0045, 0.3114, 0.7456], ["O", 0.3673, 0.5569, 0.7065], ["O", 0.5972, 0.7804, 0.854], ["Zr", 0.5001, 0.3081, 0.672], ["Zr", 0.7466, 0.2814, 0.8694], ["O", 0.7616, 0.1492, 0.7172], ["O", 0.9229, 0.4847, 0.8531], ["O", 0.399, 0.9673, 0.8206], ["Y", 0.6176, 0.7657, 0.8072], ["O", 0.5198, 0.6457, 0.9131], ["O", 0.3318, 0.1669, 0.9607], ["Zr", 0.1856, 0.0146, 0.9322], ["O", 0.9987, 0.9958, 0.6494], ["O", 0.8723, 0.9217, 0.8203], ["Y", 0.8935, 0.8239, 0.6811], ["O", 0.1218, 0.1868, 0.8248], ["O", 0.1678, 0.3319, 0.958], ["Y", 0.0442, 0.6626, 0.7431], ["O", 0.9196, 0.2907, 0.8963], ["O", 0.4967, 0.1981, 0.7782], ["O", 0.6603, 0.8431, 0.6509], ["O", 0.6768, 0.6648, 0.6979], ["O", 0.3364, 0.6472, 0.9614], ["O", 0.8465, 0.6805, 0.8976], ["Y", 0.7578, 0.9859, 0.8621], ["O", 0.6584, 0.3298, 0.9598], ["O", 0.9894, 0.4508, 0.7202], ["O", 0.8141, 0.6578, 0.9591]]}, "definitions": "The barrier for holes is the channel's valence edge less the insulator's, and that for electrons is the insulator's conduction edge less the channel's. By our own rule, the glass's valence edge passes over one filled level for every 20 anions, which in oxides usually puts it 0.2 to 0.7 eV under the highest, and with nitrogen can put it further. Its conduction edge passes over up to as many empty levels that are spread over fewer than ten atoms.", "run_times": ["r²SCAN and HSE06 on the channel's crystal (4 atoms): 11 s on 16 vCPUs (Intel Xeon).", "melt, quench and vibrations of the glass with PET-MAD, 6 runs (100 atoms): 1,414 to 1,990 s each on 4 vCPUs (AMD EPYC).", "r²SCAN relaxation of the glass in the DFT code, 6 runs (100 atoms): 198 to 527 s each on 16 vCPUs (AMD EPYC, Intel Xeon).", "levels of the glass in the DFT code, once with HSE06 and twice with dielectric-dependent PBE0, 6 runs (100 atoms): 188 to 588 s each on 16 vCPUs (AMD EPYC, Intel Xeon).", "melt and quench of the insulator on the channel with PET-MAD, 10 runs (285 atoms): 1,338 to 1,732 s each on 16 vCPUs (AMD EPYC, Intel Xeon).", "r²SCAN relaxation of the stack in the DFT code, 10 runs (375 atoms): 435 to 827 s each on 16 vCPUs (AMD EPYC, Intel Xeon)."]}